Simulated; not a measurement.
{"formula": "La3Zn9Al2", "space_group": "Immm", "property": "relaxed structure and formation energy", "method": {"name": "r²SCAN", "program": "dft", "known_error": "On alloys and other crystals with few anions or none in our tests, it missed measured formation enthalpies by 0.05 eV per atom and volumes by 1.5% on average. Its competing phases and elements may have used any of our builds. Put on one zero, their energies agreed within 0.13 meV per atom in nine of ten, but about one magnetic run in fifty ended in another state."}, "notes": ["The hull is built from a list of measured and predicted phases of these elements, in the same method. Most of those were relaxed by a learned potential and then loosely by DFT, which in a few left the potential's cell as it was.", "The states at the Fermi level are averaged over about 0.1 eV.", "A label such as La1 counts that element's sites, in the structure's order.", "The formation energy is relative to double hcp La, hcp Zn and fcc Al.", "Our list of phases has no other structure of this formula, so none was compared."], "structure": {"cell": {"a": 4.524, "b": 8.783, "c": 13.745}, "sites": [["La", "2a", 0, 0, 0], ["La", "4i", 0, 0, 0.287], ["Zn", "2d", 0.5, 0, 0.5], ["Zn", "8l", 0, 0.2861, 0.1397], ["Zn", "8l", 0, 0.3575, 0.3487], ["Al", "4h", 0, 0.1767, 0.5]], "relaxed_in": "r²SCAN", "before_relaxation": {"source": "a calculated one from the Alexandria database", "space_group": "Immm", "cell": {"a": 4.604, "b": 8.807, "c": 13.751}, "sites": [["La", "2a", 0, 0, 0], ["La", "4i", 0, 0, 0.2877], ["Zn", "2d", 0.5, 0, 0.5], ["Zn", "8l", 0, 0.2871, 0.1416], ["Zn", "8l", 0, 0.3575, 0.3486], ["Al", "4h", 0, 0.1754, 0.5]]}}, "values": {"formation_energy_eV_per_atom": -0.368, "energy_above_hull_meV_per_atom": 56, "cohesive_energy_eV_per_atom": 2.67, "band_gap_eV": 0.0, "states_at_fermi_level_per_eV_per_atom": 0.51, "unenhanced_sommerfeld_coefficient_mJ_per_K2_per_mol_of_atoms": 1.2, "density_g_per_cm3": 6.44, "volume_Å3_per_atom": 19.51, "magnetic_order": "none", "dimensions_of_bonding": 3, "is_polar": false, "nearest_neighbours_Å": {"Zn–Zn": 2.5, "Zn–Al": 2.62, "La–Zn": 3.11}, "neighbours": {"La1": "12 Zn (4 at 3.16 and 8 at 3.32 Å), 4 Al at 3.63 Å and 2 La at 3.95 Å", "La2": "12 Zn at 3.11 to 3.25 Å, 2 Al at 3.31 Å and 1 La at 3.95 Å [2 more Zn at 3.70 Å]", "Zn1": "4 Zn at 2.69 Å and 4 Al at 2.74 Å", "Zn2": "4 Zn (2 at 2.59, 1 at 2.69 and 1 at 2.94 Å), 2 Al at 2.98 Å and 4 La (2 at 3.11, 1 at 3.16 and 1 at 3.23 Å)", "Zn3": "4 Zn (1 at 2.50, 2 at 2.59 and 1 at 2.94 Å), 1 Al at 2.62 Å and 5 La (2 at 3.19, 1 at 3.25 and 2 at 3.32 Å)", "Al": "8 Zn (2 at 2.62, 2 at 2.74 and 4 at 2.98 Å), 1 Al at 3.10 Å and 4 La (2 at 3.31 and 2 at 3.63 Å)"}, "lowest_mixture_of_other_formulas": [{"formula": "LaZn4", "space_group": "Cmcm", "share_of_atoms": 0.536, "formation_energy_eV_per_atom": -0.372, "structure_is_from": "the Materials Project"}, {"formula": "LaZn2Al2", "space_group": "I4/mmm", "share_of_atoms": 0.357, "formation_energy_eV_per_atom": -0.507, "structure_is_from": "the Materials Project"}, {"formula": "LaZn2", "space_group": "Imma", "share_of_atoms": 0.107, "formation_energy_eV_per_atom": -0.4, "structure_is_from": "the Materials Project"}], "energy_above_that_mixture_meV_per_atom": 56}, "notes_on_the_results": {"notes": ["DFT reaches this structure both by itself and after a learned potential has taken the relaxation's first steps. No distortion of lower symmetry was looked for, except any that an order of spins or orbitals brings, so the crystal may be unstable against one.", "No lower state came from starting with parallel spins."]}, "run_times": {"relaxation_and_ground_state": ["The learned potential PET-MAD, first guess at the structure, which DFT may not use (14 atoms): 10 s on 4 vCPUs (Intel Xeon).", "r²SCAN single point, 3 runs (14 atoms): from 9 s (135 k-points, light settings) to 19 s (45 k-points, spin-polarised) on 4 vCPUs (AMD EPYC), summing to 44 s.", "r²SCAN single point, 3 runs (14 atoms): from 8 s (324 k-points) to 14 s (135 k-points, spin-polarised, light settings) on 16 vCPUs, summing to 34 s.", "r²SCAN relaxation, 3 runs (14 atoms): from 6 s (135 k-points, 2 steps) to 17 s (324 k-points, 4 steps) on 16 vCPUs, summing to 35 s.", "r²SCAN relaxation (14 atoms, 48 k-points, 4 steps): 12 s on 4 vCPUs (AMD EPYC).", "r²SCAN single point with band energies (14 atoms, 189 k-points, bands at 135 k-points): 10 s on 16 vCPUs (AMD EPYC).", "Together these used 25 vCPU-minutes."]}}